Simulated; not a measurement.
{"formula": "YPd2Bi", "space_group": "Fm-3m", "property": "barrier to an atom's migration", "of": {"atom": "Pd", "mechanism": "interstitial", "path": "the easiest"}, "method": {"name": "a search for hops in the learned potential PET-MAD, which gave no path to be calculated in r²SCAN", "program": "UPET 0.3.1 and ASE 3.30", "known_error": "For self-interstitials in our tests, plain r²SCAN was within 0.06 eV of the measured barrier in four pure metals, and 0.8 eV above it in platinum."}, "notes": ["Within one search, any second potential only recalculates the energies, with no atom moved, and its figures aren't given here.", "The values leave out spin–orbit coupling."], "structure": {"cell": {"a": 6.893}, "sites": [["Y", "4a", 0, 0, 0], ["Pd", "8c", 0.25, 0.25, 0.25], ["Bi", "4b", 0.5, 0.5, 0.5]], "relaxed_in": "r²SCAN", "starting_structure": "a calculated one from the Materials Project"}, "values": {"barrier_eV": null}, "ground_state": {"method": "r²SCAN", "program": "dft", "energy_above_hull_meV_per_atom": 107, "magnetic_order": "none"}, "notes_on_the_results": {"notes": ["No barrier is given, since the perfect crystal is unstable in the learned potential PET-MAD: relaxed from small random shifts, its atoms end up to 0.3 Å from their sites, and its energy falls by 15 meV per atom, which is too far for the search to follow hops between those sites. That rests on structures that the potential relaxed and DFT didn't."]}, "run_times": {"this_property": ["The learned potential PET-MAD, relaxations and nudged elastic bands for an interstitial's hops, unfinished (65 atoms): 57 s on 16 vCPUs (AMD EPYC)."]}}